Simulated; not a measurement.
{"title": "Si in place of Ga, by its depth in GaN(000-1)-2×2 with Ga adatoms", "sort": "surface segregation", "process": "epitaxy on GaN from the vapour, or its doping, pretreatment or contamination", "equation": "Si (deep) + Ga (shallow) → Si (shallow) + Ga (deep)", "surface": "GaN(000-1)-2×2 with Ga adatoms: the face that ends in N, with one adatom over a hollow and one rest atom in each 2×2 unit. It is clean.", "series": [{"series": "surface segregation, as the face changes (dopant: Si; its sublattice: cation sites; crystal: GaN; cover: none)", "what_changes": "the face", "here": "(000-1)-2×2 with metal adatoms"}, {"series": "surface segregation, as the dopant changes (its sublattice: cation sites; crystal: GaN; face: (000-1)-2×2 with metal adatoms; cover: none)", "what_changes": "the dopant", "here": "Si"}], "method": {"slab": "The slab has 10 atomic layers, and was built at the bulk's r²SCAN+rVV10 lattice constants. Its lowest two layers are held, as is the underside's ending of H on three dangling bonds in four and NH₃ on the fourth. The top's reconstruction and cover were chosen, and weren't tested against others. The dopant was relaxed from the lattice's sites, and from those with four neighbours in the lattice also with one bond stretched. No other form, such as an interstitial, was searched for. For this record DFT relaxed all but the 45 held atoms of the slab's 144 (Ga₆₂SiN₆₃H₁₈), in a periodic cell of 11.01 by 11.01 Å at 120° (1.05 nm²) that is 27.5 Å high.", "dft": "Plane-wave PAW DFT in our DFT code, with a cutoff of 510 eV (around which the plane waves fade out), a 2×2 mesh of k-points shifted from Γ by 0.5 and 0.5 of a step, Gaussian smearing of 0.02 eV and a dipole correction. Structures were converged on r²SCAN+rVV10's own forces, to 0.03 eV/Å unless a doubt says otherwise, by our optimiser, in which a learned potential only chooses the next point. Each energy is then a single point with a search for lower electronic states, magnetic ones included. The values in HSE06-D3(BJ), rev-vdW-DF2 and RPBE are such single points on r²SCAN+rVV10's structures, and not those methods' own minima or saddles. RPBE has no dispersion term, so can put a state that dispersion binds, as it does a large adsorbed molecule, far too high.", "search": "Each slab was relaxed by DFT from the built lattice, with no search for rebuilt forms, so a lower form may exist.", "warnings": "The optimiser's points go through the program's interface for dynamics, which can warn of a trajectory's energy whenever the search jumps to an unrelated structure. A real change of electronic state at a given structure shows against its single point, and is then listed as a doubt."}, "known_errors": ["This sort of step missed our check against measurements. Against 6 measured segregation enthalpies on Si(001) and Ge(001), r²SCAN+rVV10 was off by 0.29 eV on average (53% of their mean size), and too low in 4. On the same structures the error was 0.30 eV (53%) in HSE06-D3(BJ), 0.26 eV (47%) in rev-vdW-DF2, 0.28 eV (51%) in RPBE. Of 9 differences over 0.3 eV between those cases, r²SCAN+rVV10 had the right sign in 8, and was off by 0.39 eV (72%) on average. The references are all one laboratory's, from growth that may not have reached equilibrium, and no compound was checked.", "On our structures, mostly of non-metals, VASP's single points repeated 133 of r²SCAN+rVV10's barriers to 0.008 eV on average (1% of their mean size), and 159 reaction energies to 0.012 eV (1%). A finer k-mesh moved such values by under 0.01 eV on average (under 1%), and by 0.17 eV at most.", "Segregation energies can depend more on the k-mesh than that average, where the dopant gives a carrier. A dopant can also give its carrier to the surface's own states, and its energy then needn't have levelled off by the deep reference's layer.", "Energies are electronic ones, extrapolated to no smearing, with no zero-point, thermal or entropy terms and no spin–orbit coupling. They hold for this slab and coverage, and the slab's size wasn't varied for this case."], "doubts": ["This thin slab has an unscreened field from the crystal's polarisation, which a thick film lacks. It shifts a charged dopant's energy with depth, so these values aren't a thick film's.", "Some of these results are doubtful; see the notes after them."], "values": [{"quantity": "segregation energy to an adatom's place", "definition": "The neutral slab's energy with the Si atom there, less that with it in the sixth atomic layer, so it's negative where the shallower site is favoured. There is one Si atom to 105 Å² of the face, so neither state is the dilute bulk's. Where a layer has several such sites, the lowest counts.", "eV": {"r²SCAN+rVV10": 1.42, "HSE06-D3(BJ)": 1.52, "rev-vdW-DF2": 1.5, "RPBE": 1.45}, "agreement": "The slab's 3 methods with dispersion agree on the sign, and span 0.10 eV, or 7% of r²SCAN+rVV10's value. RPBE, without dispersion, has the same sign as r²SCAN+rVV10."}, {"quantity": "segregation energy to the second atomic layer", "definition": "As for the value before, at this site.", "eV": {"r²SCAN+rVV10": -0.84, "HSE06-D3(BJ)": -0.82, "rev-vdW-DF2": -0.83, "RPBE": -0.84}, "agreement": "The slab's 3 methods with dispersion agree on the sign, and span 0.02 eV, or 2% of r²SCAN+rVV10's value. RPBE, without dispersion, has the same sign as r²SCAN+rVV10."}, {"quantity": "segregation energy to the fourth atomic layer", "definition": "As for the value before, at this site.", "eV": {"r²SCAN+rVV10": -0.12, "HSE06-D3(BJ)": -0.11, "rev-vdW-DF2": -0.15, "RPBE": -0.17}, "agreement": "The slab's 3 methods with dispersion agree on the sign, and span 0.04 eV, or 33% of r²SCAN+rVV10's value. RPBE, without dispersion, has the same sign as r²SCAN+rVV10."}], "states": {"about": "All of these are r²SCAN+rVV10's, unless a key names another method. An atom's number is its place in the cell, and a bonded neighbour is any atom within about 1.3 times the sum of the covalent radii, which at a saddle can be a mere contact. Atoms' moments are Hirshfeld's. A slab's gap and edges are those of the whole thin slab at its k-points, surface states and underside included, so they aren't the material's own. Those points omit Γ, so they can overstate even the slab's gap, and serve only to compare states. The dipole is the whole cell's, and is positive where its positive end is on top.", "each": [{"state": "Si in an adatom's place", "formula": "Ga₆₂SiN₆₃H₁₈", "forms_relaxed_by_dft": 1, "bonded_neighbours_Å": {"Si143": "N10 1.83, N8 1.83, N5 1.83, Ga19 2.57, Ga18 2.57, Ga22 2.57"}, "bader_charges_e": {"Si143": 2.21}, "moments_muB": {"cell": 1.0, "Si143": 0.61}, "gap_eV": {"r²SCAN+rVV10": 0.82, "HSE06-D3(BJ)": 1.44}, "band_edges_from_the_vacuum_eV": {"r²SCAN+rVV10": {"highest_filled": -4.94, "lowest_empty": -4.12}, "HSE06-D3(BJ)": {"highest_filled": -5.15, "lowest_empty": -3.71}}, "dipole_e_Å": -0.38, "positions_Å": "N5 1.94 3.36 19.34; N8 4.37 4.77 19.34; N10 1.94 6.17 19.34; Ga18 3.73 3.07 18.52; Ga19 0.79 4.77 18.52; Ga22 3.73 6.46 18.52; Si143 2.75 4.77 20.19"}, {"state": "Si in the second atomic layer", "formula": "Ga₆₂SiN₆₃H₁₈", "forms_relaxed_by_dft": 4, "bonded_neighbours_Å": {"Si18": "N4 1.70, N5 1.78, N8 1.78, N30 1.79"}, "bader_charges_e": {"Si18": 3.15}, "moments_muB": {"cell": 1.0, "Ga143": 0.59, "N10": 0.13}, "gap_eV": {"r²SCAN+rVV10": 0.93, "HSE06-D3(BJ)": 1.5}, "band_edges_from_the_vacuum_eV": {"r²SCAN+rVV10": {"highest_filled": -4.94, "lowest_empty": -4.01}, "HSE06-D3(BJ)": {"highest_filled": -5.08, "lowest_empty": -3.58}}, "dipole_e_Å": -0.33, "positions_Å": "N4 4.49 1.75 19.06; N5 2.03 3.25 19.18; N8 4.42 4.64 19.18; Si18 3.68 3.15 18.54; N30 3.66 3.19 16.75"}, {"state": "Si in the fourth atomic layer", "formula": "Ga₆₂SiN₆₃H₁₈", "forms_relaxed_by_dft": 4, "bonded_neighbours_Å": {"Si40": "N30 1.76, N52 1.77, N28 1.78, N25 1.78"}, "bader_charges_e": {"Si40": 3.15}, "moments_muB": {"cell": 1.0, "Ga143": 0.57, "N10": 0.11}, "gap_eV": {"r²SCAN+rVV10": 0.6, "HSE06-D3(BJ)": 1.15}, "band_edges_from_the_vacuum_eV": {"r²SCAN+rVV10": {"highest_filled": -4.73, "lowest_empty": -4.13}, "HSE06-D3(BJ)": {"highest_filled": -4.86, "lowest_empty": -3.71}}, "dipole_e_Å": -0.53, "positions_Å": "N25 3.74 0.14 16.54; N28 6.26 1.59 16.54; N30 3.75 3.04 16.56; Si40 4.58 1.60 15.98; N52 4.59 1.59 14.20"}, {"state": "Si in the sixth atomic layer", "formula": "Ga₆₂SiN₆₃H₁₈", "forms_relaxed_by_dft": 4, "bonded_neighbours_Å": {"Si63": "N53 1.77, N51 1.77, N49 1.77, N75 1.79"}, "bader_charges_e": {"Si63": 3.14}, "moments_muB": {"cell": 1.0, "Ga143": 0.57}, "gap_eV": {"r²SCAN+rVV10": 0.59, "HSE06-D3(BJ)": 1.13}, "band_edges_from_the_vacuum_eV": {"r²SCAN+rVV10": {"highest_filled": -4.71, "lowest_empty": -4.12}, "HSE06-D3(BJ)": {"highest_filled": -4.83, "lowest_empty": -3.7}}, "dipole_e_Å": -0.72, "positions_Å": "N49 1.75 0.14 14.02; N51 -0.75 1.59 14.02; N53 1.75 3.03 14.03; Si63 0.92 1.59 13.43; N75 0.92 1.59 11.64"}]}, "notes_on_the_results": {"doubts": ["In the deep reference an unpaired carrier is trapped on Ga143, 8.0 Å from the dopant. So that is no neutral dopant in the bulk, and each value depends on the reference's depth, through the two charges' attraction."]}, "run_times": ["r²SCAN+rVV10 relaxation in our DFT code, with the learned potential PET-MAD choosing the steps, 13 runs (144 atoms): 720 to 6,700 s each on 16 vCPUs (AMD EPYC, Intel Xeon).", "r²SCAN+rVV10 single point in our DFT code, with a search for lower electronic states, 13 runs (144 atoms): 314 to 754 s each on 16 vCPUs (AMD EPYC, Intel Xeon).", "rev-vdW-DF2 single point in our DFT code, with a search for lower electronic states, 4 runs (144 atoms): 162 to 542 s each on 16 vCPUs (AMD EPYC, Intel Xeon).", "RPBE single point in our DFT code, with a search for lower electronic states, 4 runs (144 atoms): 261 to 521 s each on 16 vCPUs (AMD EPYC 9755, Intel Xeon).", "HSE06-D3(BJ) single point in our DFT code, with a search for lower electronic states, 4 runs (144 atoms): 439 to 1,042 s each on 32 vCPUs (AMD EPYC, AMD EPYC 9755, Intel Xeon)."]}